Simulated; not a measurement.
{"formula": "Ag2Ge3Te4", "space_group": "C2/m", "property": "orbital make-up of the electronic states", "method": {"name": "r²SCAN+rVV10, with Löwdin's projections of the states", "program": "our DFT code", "known_error": "In our tests on 61 crystals, our DFT code and VASP agreed within 0.05 eV on a centre and 1 point on a share nine times in ten, but another choice of orbitals often changes a share by 10 to 60% of itself, and typically moves a centre by 0.1 eV, or by 0.3 for an early metal's d and 0.7 for a metal's p."}, "notes": ["Our DFT code projects the states on free atoms' orbitals, made orthogonal by Löwdin's method, and our own script averages over energy, so counts and shares are approximate.", "A shell's centre is the mean energy of the middle 80% of its filled states, over all its element's atoms, and its marks are the means around their 10% and 90% points. Its count includes its share of the bonds, so a formally empty shell has one too.", "Energies are from the valence-band top, and states are counted down to −12 eV, or −17 for Ge 4s, Ge 4p, Te 5s and Te 5p. A shell may have gaps between its marks, so its centre is a mean and needn't be a level. Weight in a distant band can pull a mark far out, and the centre too.", "The shares of the highest filled and the lowest empty state are means over any states that are degenerate with them. Those within 0.3 eV can differ, since a flatter band nearby can outweigh that state.", "The rest of the states lies in shells that aren't named, such as most elements' outer s, or in no orbital, as between the atoms. Most metals' empty p shells aren't projected on, so their neighbours' counts and shares take in part of that weight.", "These states are calculated without spin–orbit coupling, which would split Te 5p.", "The remaining notes are on the crystal's structure and ground state.", "r²SCAN+rVV10 puts Cu's and Ag's filled d levels too high, so such a compound's gap is typically 0.6 to 1.1 eV too narrow, and can close."], "structure": {"cell": {"a": 13.888, "b": 4.369, "c": 9.815, "beta": 126.91}, "sites": [["Ag", "4i", 0.3046, 0, 0.6082], ["Ge", "2a", 0, 0, 0], ["Ge", "4i", 0.37, 0, 0.2276], ["Te", "4i", 0.0489, 0, 0.3427], ["Te", "4i", 0.3215, 0, 0.9119]], "relaxed_in": "r²SCAN+rVV10", "starting_structure": "a calculated one from the Alexandria database"}, "values": {"filled_shells": {"Ag 4d": {"electrons_per_atom": 9.9, "centre_eV": -4.57, "lower_mark_eV": -5.4, "upper_mark_eV": -3.0}, "Ge 4s": {"electrons_per_atom": 1.9, "centre_eV": -7.37, "lower_mark_eV": -10.8, "upper_mark_eV": -1.6}, "Ge 4p": {"electrons_per_atom": 2.1, "centre_eV": null, "lower_mark_eV": null, "upper_mark_eV": -1.2}, "Te 5s": {"electrons_per_atom": 1.8, "centre_eV": -11.38, "lower_mark_eV": -12.6, "upper_mark_eV": -6.6}, "Te 5p": {"electrons_per_atom": 4.3, "centre_eV": -2.88, "lower_mark_eV": -6.6, "upper_mark_eV": -0.8}}, "shares_within_0.3_eV_of_the_valence_band_top_percent": {"Te 5p": 68, "Ge 4s": 13, "Ge 4p": 9, "Ag 4d": 5, "Te 5s": 1, "the rest": 4}, "shares_within_0.3_eV_of_the_conduction_band_bottom_percent": {"Ge 4p": 64, "Te 5s": 12, "Te 5p": 10, "Ag 4d": 2, "Ge 4s": 1, "the rest": 11}, "shares_of_the_highest_filled_state_percent": {"Te 5p": 73, "Ge 4s": 13, "Ag 4d": 5, "Ge 4p": 5, "Te 5s": 1, "the rest": 3}, "shares_of_the_lowest_empty_state_percent": {"Ge 4p": 69, "Te 5s": 15, "Te 5p": 3, "Ag 4d": 2, "Ge 4s": 1, "the rest": 11}}, "ground_state": {"method": "r²SCAN+rVV10", "program": "our DFT code", "energy_above_hull_meV_per_atom": 101, "magnetic_order": "none"}, "notes_on_the_results": {"notes": ["Part of Ge 4p lies far down, among the s bands, which pull its lower mark down to −10.1 eV, and can pull its centre too, which comes out at −3.69 eV, so neither is given as a value."]}, "run_times": {"this_property": ["Our DFT code, r²SCAN+rVV10 single point with density of states (9 atoms, 7×7×7 k-mesh, 14×14×14 k-mesh for the density of states): 68 s on 16 vCPUs (AMD EPYC)."]}}